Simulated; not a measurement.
{"formula": "Nb2Pt9Al", "space_group": "P4/mmm", "property": "relaxed structure and formation energy", "method": {"name": "r²SCAN", "program": "our DFT code", "known_error": "On alloys and other crystals with few anions or none in our tests, it missed measured formation enthalpies by 0.05 eV per atom and volumes by 1.5% on average. Its competing phases and elements may have used any of our builds. Put on one zero, their energies agreed within 0.13 meV per atom in nine of ten, but about one magnetic run in fifty ended in another state."}, "notes": ["A learned potential took the relaxation's first steps, and DFT finished it. No distortion of lower symmetry was looked for, except any that an order of spins or orbitals brings, so the crystal may be unstable against one.", "The values with spin–orbit coupling rest on a further run, with no atom moved. All the others leave it out. In our tests on six compounds, our DFT code and VASP differed by 0.01 eV per atom on average in the coupling's effect on the formation energy.", "The hull is built from a list of measured and predicted phases of these elements, in the same method. Most of those were relaxed by a learned potential and then loosely by DFT, which in a few left the potential's cell as it was.", "In our tests the cohesive energies of 22 transition metals missed by 0.4 eV per atom on average, and a compound carries its elements' errors in proportion.", "The states at the Fermi level are averaged over about 0.1 eV.", "A label such as Pt1 counts that element's sites, in the structure's order.", "The formation energy is relative to bcc Nb, fcc Pt and fcc Al.", "Our list of phases has no other structure of this formula, so none was compared."], "values": {"formation_energy_eV_per_atom": -0.676, "energy_above_hull_meV_per_atom": 56, "cohesive_energy_eV_per_atom": 6.31, "band_gap_eV": 0.0, "states_at_fermi_level_per_eV_per_atom": 0.63, "unenhanced_sommerfeld_coefficient_mJ_per_K2_per_mol_of_atoms": 1.48, "density_g_per_cm3": 17.69, "volume_Å3_per_atom": 15.4, "magnetic_order": "none", "formation_energy_with_spin_orbit_eV_per_atom": -0.654, "band_gap_with_spin_orbit_eV": 0.0, "states_at_fermi_level_with_spin_orbit_per_eV_per_atom": 0.64, "dimensions_of_bonding": 3, "is_polar": false, "nearest_neighbours_Å": {"Nb–Pt": 2.75, "Pt–Al": 2.79, "Pt–Pt": 2.79}, "neighbours": {"Nb": "12 Pt (4 at 2.75, 4 at 2.79 and 4 at 2.84 Å) [cuboctahedron]", "Pt1": "4 Al at 2.79 Å and 8 Pt at 2.79 Å [cuboctahedron]", "Pt2": "8 Pt at 2.79 Å and 4 Nb at 2.84 Å [cuboctahedron]", "Pt3": "4 Nb at 2.79 Å and 8 Pt at 2.79 Å [cuboctahedron]", "Pt4": "2 Nb at 2.75 Å, 8 Pt at 2.79 Å and 2 Al at 2.79 Å [cuboctahedron]", "Al": "12 Pt at 2.79 Å [cuboctahedron]"}, "shortest_distances_of_other_pairs_Å": {"Nb–Al": 3.89, "Nb–Nb": 3.95, "Al–Al": 3.95}, "lowest_mixture_of_other_formulas": [{"formula": "NbPt3", "space_group": "Pmmn", "share_of_atoms": 0.5, "formation_energy_eV_per_atom": -0.724, "structure_is_from": "the Materials Project"}, {"formula": "NbPt9Al2", "space_group": "P4/mmm", "share_of_atoms": 0.5, "formation_energy_eV_per_atom": -0.74, "structure_is_by_analogy": true}], "energy_above_that_mixture_meV_per_atom": 56}, "structure": {"cell": {"a": 3.945, "c": 11.87}, "sites": [["Nb", "2g", 0, 0, 0.3277], ["Pt", "1c", 0.5, 0.5, 0], ["Pt", "2e", 0, 0.5, 0.5], ["Pt", "2h", 0.5, 0.5, 0.3332], ["Pt", "4i", 0, 0.5, 0.1665], ["Al", "1a", 0, 0, 0]], "relaxed_in": "r²SCAN", "before_relaxation": {"source": "a calculated one from the Alexandria database", "space_group": "P4/mmm", "cell": {"a": 3.979, "c": 11.934}, "sites": [["Nb", "2g", 0, 0, 0.3282], ["Pt", "1c", 0.5, 0.5, 0], ["Pt", "2e", 0, 0.5, 0.5], ["Pt", "2h", 0.5, 0.5, 0.3328], ["Pt", "4i", 0, 0.5, 0.1664], ["Al", "1a", 0, 0, 0]]}}, "notes_on_the_results": {"notes": ["No lower state came from starting with parallel or opposed spins."]}, "run_times": {"relaxation_and_ground_state": ["The learned potential PET-MAD, first guess at the structure, which DFT may not use (12 atoms): 17 s on 4 vCPUs (Intel Xeon).", "Our DFT code, r²SCAN single point, 10 runs (12 atoms): from 11 s (196 k-points, light settings) to 47 s (243 k-points, spin-polarised, light settings) on 4 vCPUs (Intel Xeon), summing to 3.9 min.", "Our DFT code, r²SCAN single point, 4 runs (24 atoms, spin-polarised, light settings): from 12 s (100 k-points) to 25 s (128 k-points) on 16 vCPUs (AMD EPYC), summing to 68 s.", "Our DFT code, r²SCAN relaxation (12 atoms, 196 k-points, 4 steps): 11 s on 16 vCPUs (Intel Xeon).", "Our DFT code, r²SCAN single point with band energies (12 atoms, 256 k-points, bands at 126 k-points): 13 s on 16 vCPUs (Intel Xeon).", "Our DFT code, r²SCAN single point with density of states (12 atoms, 128 k-points, 1,024-point k-mesh for the density of states): 7 s on 16 vCPUs (AMD EPYC).", "Our DFT code, r²SCAN+SOC single point with density of states (12 atoms, 128 k-points, 1,024-point k-mesh for the density of states): 25 s on 16 vCPUs (AMD EPYC).", "Together these used 50 vCPU-minutes."]}}